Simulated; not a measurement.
{"conductor": "Ir (fcc)", "boundary": "Σ3 (111)[1-10] symmetric tilt boundary (the coherent twin)", "disorientation_deg": 60.0, "guest": "Mo", "series": ["The resistance that guests add to the Σ3 (111)[1-10] symmetric tilt boundary of Ir (fcc)", "The resistance that Mo adds to conductors' grain boundaries"], "method": "Landauer transmission at zero bias between two semi-infinite perfect crystals, from plane-wave PAW DFT in our DFT code, in r²SCAN, PBEsol, LAK (the meta-GGA of Lebeda, Aschebrock and Kümmel) and PBEsol+SOC (with spin–orbit coupling), all on one structure. The junction's potential comes from a slab of 69 atoms, with about 15 Å or more of each crystal, k-points that span 38 Å or more, a Gaussian smearing of 0.1 eV and no search for lower electronic states. Each crystal's potential comes from a bulk run of its own. The plane waves fade out smoothly around 570 eV in r²SCAN, 330 eV in PBEsol, 570 eV in LAK and 330 eV in PBEsol+SOC. The conductance per area, G, is averaged over the electrons' energies at 300 K, with the atoms at rest, and is summed over 1,154 inequivalent k-points in r²SCAN, which the program refined. With G₁ and G₂ the perfect crystals' ballistic conductances, the specific resistance is 1/G − (1/G₁ + 1/G₂)/2, a formula that takes the arriving electrons' directions to be randomised. 1 fΩ m² is 10⁻¹⁵ Ω m². Those sizes and methods are of the cell with 5.21 guests per nm². The clean boundary has the same cutoffs, in its own repeat.", "structure_found_by": "The clean boundary is flat, ordered and at 0 K. 3,887 trials on interatomic potentials, ranked by the learned potential PET-MAD, proposed its forms. r²SCAN relaxed the best in a periodic bicrystal, whose boundaries are about 13 Å apart, and this is the lowest that ended soundly, or the simplest that ties with it. It was then set between two perfect crystals at r²SCAN's lattice, which were held at the offset of that bicrystal's grains, and r²SCAN relaxed the 20 Å between them again, in a slab with about 7 Å or more of each. At 1.3 guests per nm², a learned potential proposed the guest's sites, r²SCAN relaxed 2 of them, and the lowest sound one was taken. Each denser cell starts from that site in a smaller repeat, with no new search, so it needn't be the lowest form at its coverage, and whether it would form wasn't calculated. Every cell was relaxed as a bicrystal with guests at one of its two boundaries, whose grains could part and slide, and then between perfect crystals as the clean one was. The guests are an ordered array, and not a random one. The dilute guest had no moment over 0.1 μB, so no cell has spin.", "tests": "On 15 ordered grain boundaries in 11 conductors, 25 Å of each crystal in the slab changed the resistance by at most 0.5%. Relaxing a region about 10 Å thicker around each of those boundaries changed its resistance by at most 2%. As a second code, SIESTA with TBtrans repeated 200 of our smaller ordered boundaries in PBEsol, on the same structures and by the same formula. Of those, 95 had a guest, and 183 were drawn at random. It gave no result on 2 more. Our DFT code's whole resistance differed from SIESTA's by a median 1.3%, and by at most 20%. In seven null tests, in which the guest was the host's own atom in a shaken supercell, the resistance came within 1.5% of the clean boundary's, and our margin for a real change is twice that. Without the refined run, what the guests add in the main method moved by a median 0.2% of the clean boundary's resistance, and by at most 3%, in 51 cells of 19 cases. A null test at copper's coherent twin was then 3.6% off, so without that run the margin is 7% at a boundary that reflects under a tenth.", "lab_check": "We found no usable measurement of what a known amount of an impurity adds to a boundary's resistance. On elemental metals' clean boundaries this method missed its lab check, as in earlier studies, since real polycrystals resisted up to several times as much.", "the_dilute_site": {"about": "In r²SCAN, PBEsol and RPBE, on r²SCAN's structures, scaled to each method's lattice, at a fixed length and at 0 K. A negative energy favours the boundary over the guest's lowest site in the bulk. In 20 tests, twice the area moved such an energy by about 0.04 eV on average (3 to 6% of the mean size), and by 0.2 eV at most. The lab check above isn't of these energies.", "sort": "in place of Ir", "distance_from_the_boundary's_plane_A": 2.2, "segregation_energy_eV": {"r²SCAN": -0.08, "PBEsol": -0.08, "RPBE": -0.07}}, "by_coverage": [{"guests_per_nm2": 1.3, "guests'_spacing_along_their_rows_and_between_those_A": [9.4, 8.2], "doubts": ["Some of these results are doubtful; see the notes after them."], "results": {"r²SCAN": {"specific_resistance_fOhm_m2": 0.163, "conductance_per_fOhm_m2": 1.446, "perfect_crystal's_ballistic_conductance_per_fOhm_m2": 1.89, "percent_of_channels_reflected": 23.6, "program's_estimate_of_the_k_sum's_error_in_the_conductance_percent": 0.8}, "PBEsol": {"specific_resistance_fOhm_m2": 0.157, "conductance_per_fOhm_m2": 1.472, "perfect_crystal's_ballistic_conductance_per_fOhm_m2": 1.92, "percent_of_channels_reflected": 23.2, "program's_estimate_of_the_k_sum's_error_in_the_conductance_percent": 0.6}, "LAK": {"specific_resistance_fOhm_m2": 0.17, "conductance_per_fOhm_m2": 1.415, "perfect_crystal's_ballistic_conductance_per_fOhm_m2": 1.86, "percent_of_channels_reflected": 24.0, "program's_estimate_of_the_k_sum's_error_in_the_conductance_percent": 0.8}, "PBEsol+SOC": {"specific_resistance_fOhm_m2": 0.199, "conductance_per_fOhm_m2": 1.333, "perfect_crystal's_ballistic_conductance_per_fOhm_m2": 1.81, "percent_of_channels_reflected": 26.5, "program's_estimate_of_the_k_sum's_error_in_the_conductance_percent": 0.9}}, "clean_boundary's_specific_resistance_fOhm_m2": {"r²SCAN": 0.0979, "PBEsol": 0.0965, "LAK": 0.0996, "PBEsol+SOC": 0.138}, "added_resistance_fOhm_m2": {"r²SCAN": 0.0652, "PBEsol": 0.061, "LAK": 0.0699, "PBEsol+SOC": 0.062}, "added_as_percent_of_the_clean": {"r²SCAN": 67, "PBEsol": 63, "LAK": 70, "PBEsol+SOC": 45}, "agreement": "All 4 methods with a value have it raise the resistance, by 45% to 70%.", "in_r²SCAN": {"guest's_neighbours_within_1.25_times_its_shortest_bonds_A": {"Ir": [2.7, 2.7, 2.7, 2.7, 2.7, 2.7, 2.7, 2.7, 2.7, 2.72, 2.72, 2.72]}, "widening_over_the_clean_boundary_A": 0.0, "grains'_slide_from_the_start_A": 0.0, "largest_change_in_a_distance_under_3.5_A_from_the_start_A": 0.0, "guest's_Bader_charge_e": 1.23}, "notes_on_the_results": {"doubts": ["In r²SCAN and PBEsol and LAK and PBEsol+SOC this cell or the clean one lacks the second, refined self-consistent run, so their difference is less sure."]}}, {"guests_per_nm2": 3.12, "guests'_spacing_along_their_rows_and_between_those_A": [4.7, 6.8], "doubts": ["Some of these results are doubtful; see the notes after them."], "results": {"r²SCAN": {"specific_resistance_fOhm_m2": 0.271, "conductance_per_fOhm_m2": 1.249, "perfect_crystal's_ballistic_conductance_per_fOhm_m2": 1.89, "percent_of_channels_reflected": 33.8, "program's_estimate_of_the_k_sum's_error_in_the_conductance_percent": 0.9}, "PBEsol": {"specific_resistance_fOhm_m2": 0.26, "conductance_per_fOhm_m2": 1.276, "perfect_crystal's_ballistic_conductance_per_fOhm_m2": 1.91, "percent_of_channels_reflected": 33.2, "program's_estimate_of_the_k_sum's_error_in_the_conductance_percent": 0.8}, "LAK": {"specific_resistance_fOhm_m2": 0.284, "conductance_per_fOhm_m2": 1.214, "perfect_crystal's_ballistic_conductance_per_fOhm_m2": 1.85, "percent_of_channels_reflected": 34.5, "program's_estimate_of_the_k_sum's_error_in_the_conductance_percent": 0.9}, "PBEsol+SOC": {"specific_resistance_fOhm_m2": 0.307, "conductance_per_fOhm_m2": 1.164, "perfect_crystal's_ballistic_conductance_per_fOhm_m2": 1.81, "percent_of_channels_reflected": 35.8, "program's_estimate_of_the_k_sum's_error_in_the_conductance_percent": 0.9}}, "clean_boundary's_specific_resistance_fOhm_m2": {"r²SCAN": 0.0979, "PBEsol": 0.0965, "LAK": 0.0996, "PBEsol+SOC": 0.138}, "added_resistance_fOhm_m2": {"r²SCAN": 0.173, "PBEsol": 0.163, "LAK": 0.185, "PBEsol+SOC": 0.17}, "added_as_percent_of_the_clean": {"r²SCAN": 176, "PBEsol": 169, "LAK": 185, "PBEsol+SOC": 123}, "agreement": "All 4 methods with a value have it raise the resistance, by 123% to 185%.", "in_r²SCAN": {"guest's_neighbours_within_1.25_times_its_shortest_bonds_A": {"Ir": [2.7, 2.7, 2.7, 2.7, 2.71, 2.71, 2.71, 2.71, 2.71, 2.72, 2.72, 2.72]}, "widening_over_the_clean_boundary_A": 0.01, "grains'_slide_from_the_start_A": 0.0, "largest_change_in_a_distance_under_3.5_A_from_the_start_A": 0.05, "guest's_Bader_charge_e": 1.21}, "notes_on_the_results": {"doubts": ["In r²SCAN and PBEsol and LAK and PBEsol+SOC this cell or the clean one lacks the second, refined self-consistent run, so their difference is less sure."]}}, {"guests_per_nm2": 5.21, "guests'_spacing_along_their_rows_and_between_those_A": [4.7, 4.1], "doubts": ["Some of these results are doubtful; see the notes after them."], "results": {"r²SCAN": {"specific_resistance_fOhm_m2": 0.391, "conductance_per_fOhm_m2": 1.089, "perfect_crystal's_ballistic_conductance_per_fOhm_m2": 1.9, "percent_of_channels_reflected": 42.6, "program's_estimate_of_the_k_sum's_error_in_the_conductance_percent": 0.9}, "PBEsol": {"specific_resistance_fOhm_m2": 0.369, "conductance_per_fOhm_m2": 1.123, "perfect_crystal's_ballistic_conductance_per_fOhm_m2": 1.92, "percent_of_channels_reflected": 41.4, "program's_estimate_of_the_k_sum's_error_in_the_conductance_percent": 0.8}, "LAK": {"specific_resistance_fOhm_m2": 0.416, "conductance_per_fOhm_m2": 1.048, "perfect_crystal's_ballistic_conductance_per_fOhm_m2": 1.86, "percent_of_channels_reflected": 43.7, "program's_estimate_of_the_k_sum's_error_in_the_conductance_percent": 1.0}, "PBEsol+SOC": {"specific_resistance_fOhm_m2": 0.424, "conductance_per_fOhm_m2": 1.026, "perfect_crystal's_ballistic_conductance_per_fOhm_m2": 1.82, "percent_of_channels_reflected": 43.5, "program's_estimate_of_the_k_sum's_error_in_the_conductance_percent": 0.6}}, "clean_boundary's_specific_resistance_fOhm_m2": {"r²SCAN": 0.0979, "PBEsol": 0.0965, "LAK": 0.0996, "PBEsol+SOC": 0.138}, "added_resistance_fOhm_m2": {"r²SCAN": 0.293, "PBEsol": 0.272, "LAK": 0.317, "PBEsol+SOC": 0.287}, "added_as_percent_of_the_clean": {"r²SCAN": 299, "PBEsol": 282, "LAK": 318, "PBEsol+SOC": 209}, "agreement": "All 4 methods with a value have it raise the resistance, by 209% to 318%.", "in_r²SCAN": {"guest's_neighbours_within_1.25_times_its_shortest_bonds_A": {"Ir": [2.7, 2.7, 2.7, 2.71, 2.71, 2.71, 2.72, 2.72, 2.72, 2.72, 2.72, 2.72]}, "widening_over_the_clean_boundary_A": 0.01, "grains'_slide_from_the_start_A": 0.0, "largest_change_in_a_distance_under_3.5_A_from_the_start_A": 0.04, "guest's_Bader_charge_e": 1.21}, "notes_on_the_results": {"doubts": ["In r²SCAN and PBEsol and LAK and PBEsol+SOC this cell or the clean one lacks the second, refined self-consistent run, so their difference is less sure."]}}], "the_boundary": {"about": "In r²SCAN, for the clean boundary in the periodic bicrystal. A bond joins atoms within 3.28 Å. An atom is disturbed if its neighbours lie, as a root mean square, over a tenth of the shortest bond from their places in either grain. So small an energy is sensitive to the k-points. ", "lattice_constants_A": [3.845, 3.845, 3.845], "energy_J_m2": 0.236, "excess_volume_A3_per_A2": 0.0, "repeat's_area_A2": 6.4, "the_boundary's_plane_is": "a mirror", "disturbed_atoms_per_nm2": 15.6, "net_bonds_missing_per_nm2": 0.0, "shortest_distances_A": {"bicrystal": {"Ir–Ir": 2.71}, "bulk": {"Ir–Ir": 2.72}}}, "structure_at_5.21_guests_per_nm2": {"guest's_place_among_the_atoms_between_counted_from_0": 11, "repeat_in_the_plane_A": [[4.0782, -2.3546, 0.0], [4.0782, 2.3546, 0.0]], "lower_crystal": {"fills_the_heights_below_A": 3.323, "vectors_A": [[1.3594, -2.3546, 0.0], [2.7188, 0.0, 0.0], [1.3594, -0.7849, 2.2199]], "atoms_A": [["Ir", 0.68, 1.179, 6.653]]}, "atoms_between_A": [["Ir", 3.399, -0.391, 4.431], ["Ir", 6.118, -0.391, 4.445], ["Ir", 0.68, -0.391, 4.431], ["Ir", 4.766, -1.172, 6.65], ["Ir", 3.391, 1.183, 6.65], ["Ir", 6.118, 1.17, 6.65], ["Ir", 2.039, 0.405, 8.901], ["Ir", 4.767, 0.389, 8.901], ["Ir", 7.468, 0.389, 8.901], ["Ir", 0.679, -0.391, 11.097], ["Ir", 3.398, -0.39, 11.097], ["Mo", 6.117, -0.391, 11.121], ["Ir", 4.747, -1.181, 13.316], ["Ir", 3.408, 1.174, 13.316], ["Ir", 2.038, -1.163, 13.316], ["Ir", 6.116, -0.391, 15.554], ["Ir", 0.679, -0.391, 15.557], ["Ir", 3.398, -0.391, 15.557], ["Ir", 2.038, 0.395, 17.764], ["Ir", 4.758, 0.393, 17.764], ["Ir", 3.396, -1.961, 17.764], ["Ir", 4.757, -1.176, 19.989], ["Ir", 3.397, 1.179, 19.989], ["Ir", 2.038, -1.176, 19.989], ["Ir", 3.398, -0.391, 22.209], ["Ir", 0.679, -0.391, 22.209], ["Ir", 6.117, -0.391, 22.21]], "upper_crystal": {"fills_the_heights_above_A": 23.322, "vectors_A": [[-1.3594, 2.3546, 0.0], [-2.7188, 0.0, 0.0], [-1.3594, 0.7849, 2.2199]], "atoms_A": [["Ir", 0.679, 1.179, 19.992]]}}, "run_times": ["r²SCAN relaxation between two leads, in our DFT code, 2 runs (15 to 45 atoms): 10 to 234 s each on 16 vCPUs (AMD EPYC, Intel Xeon).", "r²SCAN relaxation of a bicrystal and its third vector, in our DFT code, 2 runs (144 atoms): 71 to 288 s each on 32 vCPUs (AMD EPYC 9755).", "r²SCAN relaxation between two leads, in our DFT code, 2 runs (75 to 180 atoms): 138 to 1,026 s each on 32 vCPUs (AMD EPYC, AMD EPYC 9755).", "r²SCAN transmission in our DFT code, in which at least one calculation stopped for want of memory: 698 s on 32 vCPUs (AMD EPYC).", "r²SCAN transmission in our DFT code (276 atoms): 569 s on one H100.", "PBEsol transmission in our DFT code, 2 runs (115 to 276 atoms): 1,653 to 15,560 s each on 32 vCPUs (Intel Xeon).", "LAK transmission in our DFT code, in which at least one calculation stopped for want of memory: 440 s on 32 vCPUs (AMD EPYC 9755).", "LAK transmission in our DFT code (276 atoms): 583 s on one H100.", "PBEsol+SOC transmission in our DFT code, 3 runs (23 to 276 atoms): 32 to 3,098 s each on one H100.", "r²SCAN transmission in our DFT code, 2 runs (23 to 69 atoms): 168 to 4,580 s each on 16 vCPUs (Intel Xeon, Intel Xeon 6975P-C).", "PBEsol transmission in our DFT code, 2 runs (23 to 69 atoms): 119 to 1,199 s each on 16 vCPUs (Intel Xeon).", "LAK transmission in our DFT code, 2 runs (23 to 69 atoms): 182 to 853 s each on 16 vCPUs (AMD EPYC, Intel Xeon 6975P-C).", "r²SCAN relaxation of a bicrystal and its third vector, in our DFT code, 4 runs (36 to 60 atoms): 13 to 432 s each on 16 vCPUs (Intel Xeon, Intel Xeon 6975P-C).", "r²SCAN transmission in our DFT code (115 atoms): 1,205 s on 32 vCPUs (AMD EPYC).", "LAK transmission in our DFT code (115 atoms): 1,727 s on 32 vCPUs (AMD EPYC 9755).", "PBEsol+SOC transmission in our DFT code (69 atoms): 4,526 s on 32 vCPUs (AMD EPYC 9755)."]}